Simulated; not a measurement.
{"series": "Guests making the same hops into vacancies of amorphous Ni₅₅W₄₅, in which only the guest changes", "guest": "Zr", "host": "amorphous Ni₅₅W₄₅", "what": "One Zr atom on a site of Ni or W, hopping into a vacancy of that site's element beside it. A real glass needn't diffuse by vacancies, which can close up, above all when it's warm.", "method": "Plane-wave PAW DFT in our DFT code, in neutral cells at the host's own lattice, with a Gaussian smearing of 0.1 eV and no vibrational terms. r²SCAN relaxed the atoms to about 0.025 eV/Å, and ran climbing-image elastic bands to 0.06, at the one k-point (¼, ¼, ¼) and without the program's default test that a top has only one unstable direction. Its energies are single points with a search for lower electronic states, on a shifted 2×2×2 mesh, with a smooth cutoff centred on 510 eV, and are extrapolated to no smearing. PBEsol and RPBE have the same structures, scaled to the host's volume in that functional, with no relaxation or search of their own, so a very low barrier can come out negative. They start from r²SCAN's state, or for a foreign guest from V to Ni afresh, with a moment on it.", "search": "The learned potential PET-MAD-S 1.6 tried 24 random vacancies, each with up to three of its nearest like atoms. 18 stayed open at both ends of a hop with a barrier, and each took its easiest such hop. r²SCAN ran 12 of them for the host's own atom, and these are among those that it confirmed. So they aren't a fair sample of all its sites, and probably favour that atom over a guest. A guest starts from that atom's band. The potential also relaxed three bowed paths for it, and r²SCAN ran the lowest that went another way, if that was about as low. Other neighbours' hops, and the vacancy's way back round the guest, weren't tried.", "definitions": "The substitution energy is that of exchanging a host atom for the guest, with both elements as reservoirs. It and the binding count from any lower state to which the host relaxed once its atom was put back (host_settled_by_eV). A vacancy's formation energy is against its own element too. The binding is positive where the guest makes the vacancy cheaper to form. The barrier is the path's top over its start. The activation over the host's own atom is the guest's barrier, less that atom's on the same hop and less the binding. An element's reference is its crystal, relaxed in each functional: hexagonal close-packed Zr; face-centred cubic Ni (μB an atom: 0.7 in r²SCAN, 0.6 in PBEsol, 0.7 in RPBE); body-centred cubic W. A rate is (kT/h) exp(−barrier/kT), with that prefactor assumed, for a guest that is already at the start. It ignores the hop back, and so is no rate of diffusion. Neighbours lie within 0.45 Å of the sum of the two covalent radii. Charges and volumes are Bader's, and are null where the program warned of unstable basins at or beside the guest, and for Be, whose charges proved erratic. Moments are Hirshfeld's, and in a host that is otherwise no magnet a small one on the cell alone may be an artefact. atoms_near lists those within 3.6 Å of the guest, by their x, y and z from it in Å. band is at the one k-point, and gives each image's distance of the guest from its start in Å, and its energy in eV. Of the other bands, an unfinished one was usually stopped as too high, so its top is no saddle, and one to no well ends under 0.05 eV below its top. band's_warnings are the program's own codes. estimated_change_at_a_relaxed_volume_eV comes from the pressures and the bulk modulus, and isn't included in any value.", "lab_check": "This missed its check. In 14 cases in glasses of metals alone, changes between guests in the main method's mean activation over the host's own atom were set against those in measured activation energies of diffusion (Hahn et al., 1987; Dörner and Mehrer, 1991; Sharma et al., 1994; Faupel et al., 2003). They were off by a mean of 0.28 eV, or 99% of their measured size, and 3 of the 6 over 0.3 eV had the right sign. No barrier, binding, substitution energy or vacancy's energy was checked by itself.", "known_errors": "Sites differ, and one guest's barriers in one host scatter by a median 60% of their mean. A missed path leaves a barrier too high. Twice as many bowed paths from another seed moved 48 barriers by a mean of 0.000 eV (0.0% of their mean size). Going from the one k-point to the mesh moved 1309 barriers of voids and vacancies by a mean of 0.05 eV (5% of their mean size), and a 3×3×3 mesh then moved 16 voids' barriers by a mean of 0.02 eV (1% of their mean size). VASP's r²SCAN, on the same structures, differed from 23 barriers by a mean of 0.005 eV (0.5% of their mean size). The test of a top's order left 13 voids' barriers unchanged, 12 of them in metallic glasses. Three more, in trial cells of nitrides, gave no comparison, as the repeat found a lower start. No larger cell was tried.", "the_host": {"cells": "3 periodic cells with no surface, chosen from four or five for a low energy and no strong Bragg peak, though so small a cell can be partly ordered or demixed. Learned potentials quenched them from the melt (NEP89, under 1 GPa, at about 2 and 30 K/ps; PET-MAD-S 1.6 at about 60 K/ps). The learned PET-MAD-S 1.6 annealed each briefly and kept whichever of 520 or more local disturbances, swaps of unlike atoms among them, lowered it, and r²SCAN relaxed it to about zero stress. Such a glass can still settle further, and a deposited film can be more porous, less pure or crystalline.", "atoms_in_a_cell": {"Ni": 55, "W": 45}, "in_r²SCAN_without_spin": {"density_g_cm3": 14.75, "one_cell's_rough_bulk_modulus_GPa": 280, "states_at_the_Fermi_level_per_eV_and_atom": 0.85, "mean_Bader_charges_e": {"Ni": -0.38, "W": 0.46}}}, "over_the_hops": {"on_Ni_sites": {"substitution_energy_eV": {"count": 3, "mean": {"r²SCAN": 0.52, "PBEsol": 0.56, "RPBE": 0.49}, "r²SCAN's_range": [-0.28, 1.21], "r²SCAN's_standard_error": 0.43, "methods'_agreement_beyond_0.05_eV": {"on_each_member's_sign": {"agree": 3, "disagree": 0}, "on_each_pair's_order": {"agree": 3, "disagree": 0}}}, "binding_to_the_vacancy_eV": {"count": 1, "mean": {"r²SCAN": -0.69, "PBEsol": -0.7, "RPBE": -0.6}, "methods'_agreement_beyond_0.05_eV": {"on_each_member's_sign": {"agree": 1, "disagree": 0}}}, "barrier_eV": null, "activation_over_the_host's_own_atom_eV": null}, "on_W_sites": {"substitution_energy_eV": {"count": 1, "mean": {"r²SCAN": -0.69, "PBEsol": -0.69, "RPBE": -0.69}, "methods'_agreement_beyond_0.05_eV": {"on_each_member's_sign": {"agree": 1, "disagree": 0}}}, "binding_to_the_vacancy_eV": {"count": 1, "mean": {"r²SCAN": 0.45, "PBEsol": 0.35, "RPBE": 0.37}, "methods'_agreement_beyond_0.05_eV": {"on_each_member's_sign": {"agree": 1, "disagree": 0}}}, "barrier_eV": {"count": 1, "mean": {"r²SCAN": 0.38, "PBEsol": 0.37, "RPBE": 0.4}, "methods'_agreement_beyond_0.05_eV": {"on_each_member's_sign": {"agree": 1, "disagree": 0}}}, "activation_over_the_host's_own_atom_eV": {"count": 1, "mean": {"r²SCAN": -1.02, "PBEsol": -0.91, "RPBE": -0.87}, "methods'_agreement_beyond_0.05_eV": {"on_each_member's_sign": {"agree": 1, "disagree": 0}}}}}, "hops": [{"hop": 1, "cell": 2, "between_sites_of": "Ni", "no_barrier": "From both sites the guest relaxed to within 1 Å of one place, so it makes no hop between them.", "no_binding": "The guest's places with and without the vacancy are 1.5 Å apart, so the difference between two sites might count as binding.", "doubts": ["At the start, the guest lies over 1 Å from its place in the hop of the host's own atom."], "substitution_energy_eV": {"r²SCAN": 0.63, "PBEsol": 0.72, "RPBE": 0.64}, "barrier_of_the_host's_own_atom_eV": {"r²SCAN": 0.3, "PBEsol": 0.24, "RPBE": 0.23}, "vacancy's_formation_energy_with_no_guest_eV": {"r²SCAN": 2.0, "PBEsol": 2.16, "RPBE": 1.98}, "in_r²SCAN": {"with_no_vacancy": {"distance_from_the_site_Å": 0.6, "neighbours": {"Ni": {"count": 6, "shortest_Å": 2.46, "mean_Å": 2.68}, "W": {"count": 9, "shortest_Å": 2.76, "mean_Å": 3.07}}, "charge_e": 1.46, "volume_Å³": 12.3, "moment_μB": 0.0}, "at_the_start": {"neighbours": {"Ni": {"count": 6, "shortest_Å": 2.47, "mean_Å": 2.75}, "W": {"count": 10, "shortest_Å": 2.84, "mean_Å": 3.18}}, "charge_e": 1.56, "volume_Å³": 12.8, "moment_μB": 0.0, "atoms_near": "Ni -2.12 0.00 -1.28; Ni 1.35 -1.77 -1.36; Ni 0.60 2.06 1.59; W 2.56 1.21 0.09; Ni 1.48 0.31 -2.43; Ni -1.65 -1.79 1.52; W -1.04 -2.39 -1.24; W -1.67 2.41 0.39; W 2.59 -1.23 0.95; Ni -1.39 0.96 2.50; W 0.29 -0.69 2.98; W 0.88 2.94 -0.99; W 0.61 -3.00 1.10; W -3.18 0.27 0.89; W -0.65 -0.70 -3.37"}}}, {"hop": 2, "cell": 2, "between_sites_of": "W", "doubts": ["Some of these results are doubtful; see the notes after them."], "barrier_eV": {"r²SCAN": 0.38, "PBEsol": 0.37, "RPBE": 0.4}, "end_over_start_eV": {"r²SCAN": 0.37, "PBEsol": 0.34, "RPBE": 0.38}, "substitution_energy_eV": {"r²SCAN": -0.69, "PBEsol": -0.69, "RPBE": -0.69}, "binding_to_the_vacancy_eV": {"r²SCAN": 0.45, "PBEsol": 0.35, "RPBE": 0.37}, "activation_over_the_host's_own_atom_eV": {"r²SCAN": -1.02, "PBEsol": -0.91, "RPBE": -0.87}, "barrier_of_the_host's_own_atom_eV": {"r²SCAN": 0.96, "PBEsol": 0.93, "RPBE": 0.91}, "vacancy's_formation_energy_with_no_guest_eV": {"r²SCAN": 1.84, "PBEsol": 1.93, "RPBE": 1.64}, "log10_of_the_hop's_rate_per_s": {"100 °C": {"r²SCAN": 7.7, "PBEsol": 7.9, "RPBE": 7.5, "spread": 0.4}, "400 °C": {"r²SCAN": 10.3, "PBEsol": 10.4, "RPBE": 10.2, "spread": 0.2}}, "in_r²SCAN": {"with_no_vacancy": {"distance_from_the_site_Å": 0.2, "neighbours": {"Ni": {"count": 7, "shortest_Å": 2.53, "mean_Å": 2.93}, "W": {"count": 9, "shortest_Å": 2.71, "mean_Å": 3.04}}, "charge_e": 1.47, "volume_Å³": 12.9, "moment_μB": 0.0}, "at_the_start": {"neighbours": {"Ni": {"count": 6, "shortest_Å": 2.62, "mean_Å": 2.81}, "W": {"count": 8, "shortest_Å": 2.86, "mean_Å": 3.14}}, "charge_e": 1.53, "volume_Å³": 13.8, "moment_μB": 0.0, "atoms_near": "Ni -1.50 -2.14 0.02; Ni 0.86 1.53 -1.98; Ni 0.77 2.59 0.36; Ni -1.47 0.79 -2.29; W 0.43 -2.10 -1.89; W 2.72 0.87 0.43; W 0.24 1.06 2.75; Ni 1.75 -1.24 2.05; W -2.16 -0.18 2.04; W -3.05 -0.15 -0.42; Ni 2.50 -0.43 -1.78; W -0.45 -2.08 2.63; W 0.70 -3.35 0.51; Ni -2.08 -1.64 -2.31; W 2.83 -2.10 -0.07"}, "at_the_top": {"neighbours": {"Ni": {"count": 9, "shortest_Å": 2.49, "mean_Å": 2.94}, "W": {"count": 7, "shortest_Å": 2.85, "mean_Å": 3.2}}, "charge_e": 1.55, "volume_Å³": 13.8, "moment_μB": 0.0, "atoms_near": "Ni 1.74 1.78 0.13; Ni 1.62 0.34 -1.96; Ni -0.75 -0.27 -2.56; W -2.47 -1.28 -0.64; W 1.10 -0.15 2.64; W -1.62 -1.35 1.97; Ni -2.39 1.10 -1.32; Ni -0.65 -2.92 -0.17; Ni -2.79 0.79 1.03; W -0.03 2.23 -2.21; Ni -1.14 0.99 2.78; Ni -1.33 2.88 -0.07; W 3.17 -0.28 0.34; Ni 0.31 2.83 1.78"}, "moving_most_across_the_top": "the guest", "at_the_end": {"neighbours": {"Ni": {"count": 9, "shortest_Å": 2.47, "mean_Å": 2.87}, "W": {"count": 5, "shortest_Å": 2.85, "mean_Å": 2.98}}, "charge_e": 1.55, "volume_Å³": 13.5, "moment_μB": 0.0}, "jump_Å": 1.59, "neighbours_left_behind": 6, "other_atoms_that_moved_over_1_Å": [], "band": [[0.0, 0.0], [0.1, 0.04], [0.4, 0.16], [0.7, 0.28], [1.1, 0.39], [1.3, 0.41], [1.6, 0.39]], "moved_with_spin": false, "rise_in_the_cell's_pressure_from_start_to_top_GPa": 0.02, "estimated_change_at_a_relaxed_volume_eV": {"barrier": 0.0}}, "notes_on_the_results": {"doubts": ["The end lies under 0.05 eV below the top, on the band or in the single points, so the guest may fall straight back."]}}, {"hop": 3, "cell": 3, "between_sites_of": "Ni", "no_barrier": "From both sites the guest relaxed to within 1 Å of one place, so it makes no hop between them.", "substitution_energy_eV": {"r²SCAN": -0.28, "PBEsol": -0.3, "RPBE": -0.27}, "binding_to_the_vacancy_eV": {"r²SCAN": -0.69, "PBEsol": -0.7, "RPBE": -0.6}, "barrier_of_the_host's_own_atom_eV": {"r²SCAN": 1.86, "PBEsol": 1.93, "RPBE": 1.76}, "vacancy's_formation_energy_with_no_guest_eV": {"r²SCAN": 0.44, "PBEsol": 0.55, "RPBE": 0.38}, "host_settled_by_eV": {"r²SCAN": 0.02}, "in_r²SCAN": {"with_no_vacancy": {"distance_from_the_site_Å": 0.2, "neighbours": {"Ni": {"count": 8, "shortest_Å": 2.47, "mean_Å": 2.73}, "W": {"count": 7, "shortest_Å": 2.75, "mean_Å": 3.03}}, "charge_e": 1.48, "volume_Å³": 12.1, "moment_μB": 0.0}, "at_the_start": {"neighbours": {"Ni": {"count": 7, "shortest_Å": 2.58, "mean_Å": 2.82}, "W": {"count": 7, "shortest_Å": 2.67, "mean_Å": 2.89}}, "charge_e": 1.35, "volume_Å³": 12.5, "moment_μB": 0.0, "atoms_near": "Ni 2.33 0.42 -1.03; Ni -1.97 0.74 -1.50; Ni 1.15 -1.64 -1.68; W 1.79 1.25 1.54; Ni 0.29 0.58 -2.60; W -2.33 -1.53 0.20; W 0.44 -2.76 0.54; W -2.45 0.78 1.32; Ni -0.53 2.73 0.77; W 0.77 2.52 -1.24; W -0.46 -1.29 2.59; Ni -0.47 1.27 2.70; W -1.28 -1.84 -2.23; Ni 2.86 -1.76 0.43"}}}, {"hop": 4, "cell": 3, "between_sites_of": "Ni", "no_barrier": "From both sites the guest relaxed to within 1 Å of one place, so it makes no hop between them.", "no_binding": "The guest's places with and without the vacancy are 2.4 Å apart, so the difference between two sites would count as binding.", "doubts": ["At the start, the guest lies over 1 Å from its place in the hop of the host's own atom."], "substitution_energy_eV": {"r²SCAN": 1.21, "PBEsol": 1.26, "RPBE": 1.1}, "barrier_of_the_host's_own_atom_eV": {"r²SCAN": 0.22, "PBEsol": 0.19, "RPBE": 0.18}, "vacancy's_formation_energy_with_no_guest_eV": {"r²SCAN": 1.72, "PBEsol": 1.87, "RPBE": 1.65}, "host_settled_by_eV": {"r²SCAN": 0.02}, "in_r²SCAN": {"with_no_vacancy": {"distance_from_the_site_Å": 0.3, "neighbours": {"Ni": {"count": 7, "shortest_Å": 2.37, "mean_Å": 2.62}, "W": {"count": 6, "shortest_Å": 2.7, "mean_Å": 2.96}}, "charge_e": 1.28, "volume_Å³": 12.2, "moment_μB": 0.0}, "at_the_start": {"neighbours": {"Ni": {"count": 5, "shortest_Å": 2.41, "mean_Å": 2.71}, "W": {"count": 9, "shortest_Å": 2.71, "mean_Å": 3.03}}, "charge_e": 1.43, "volume_Å³": 12.6, "moment_μB": 0.0, "atoms_near": "Ni -1.46 1.86 0.44; W 1.81 -1.96 -0.49; Ni -0.63 -2.26 -1.36; Ni 1.25 -1.19 2.15; W 0.76 -0.62 -2.64; Ni 2.50 0.61 1.17; Ni -0.29 -2.63 1.04; W -1.49 -0.42 2.47; W 0.58 1.53 2.44; W 0.98 2.76 -0.23; W -2.11 -0.09 -2.07; W -2.44 -2.03 0.33; W -1.01 2.34 -2.22; W 3.04 0.60 -1.36"}}}], "run_times": ["r²SCAN relaxations and elastic bands in our DFT code, for a hop into a vacancy, 4 runs (99 atoms): 25 to 39 s each on one H200.", "searches for lower electronic states, and single points in r²SCAN, PBEsol and RPBE, in our DFT code, 6 runs (99 to 100 atoms): 46 to 142 s each on one H200.", "a search for paths on the learned potential PET-MAD-S 1.6, 4 runs (99 atoms): 61 to 560 s each on 4 vCPUs (AMD EPYC).", "r²SCAN relaxations and elastic bands in our DFT code, for a hop into a vacancy, 4 runs (99 atoms): 18 to 40 s each on one H100.", "searches for lower electronic states, and single points in r²SCAN, PBEsol and RPBE, in our DFT code, 11 runs (99 to 100 atoms): 38 to 126 s each on one H100.", "r²SCAN relaxations in our DFT code, of a guest on the host's site, 4 runs (100 atoms): 205 to 329 s each on 8 vCPUs (AMD EPYC 9755).", "r²SCAN relaxation of an element's crystal in our DFT code, 3 runs (1 to 2 atoms): 7 to 12 s each on 8 vCPUs (AMD EPYC).", "PBEsol relaxation of an element's crystal in our DFT code, 3 runs (1 to 2 atoms): 7 to 8 s each on 8 vCPUs (AMD EPYC).", "RPBE relaxation of an element's crystal in our DFT code, 3 runs (1 to 2 atoms): 8 to 9 s each on 8 vCPUs (AMD EPYC)."]}